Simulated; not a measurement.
{"formula": "Cs3NpCl8", "space_group": "Cc", "property": "Mössbauer parameters", "of": {"nucleus": "237Np"}, "method": {"name": "r²SCAN", "program": "dft", "known_error": "In our tests its isomer shifts missed 6 measured ones by 6 mm/s on average, of a range of 92."}, "notes": ["The parameters are for atoms at rest. They are calculated with harder PAW data than usual. Velocities are for the γ ray of 59.54 keV. They are calculated without the U, on the structure and in the magnetic order that r²SCAN+U gave. The coupling is eQVzz, for the ground level's tabulated quadrupole moment Q of +3886 mb (Stone, IAEA, INDC(NDS)-0833, 2021).", "The isomer shift is against NpAl₂, from the density at the nucleus by a straight line that is fitted to the measured shifts of 6 sites. So few sites, of which only one is in a metal, make the known error itself unsure. The one of Np(VI) was missed by 16 mm/s when it was left out of the fit. We haven't compared this nucleus's calculated couplings with measured ones.", "Spin–orbit coupling is left out, which can move the gradients at and beside Np. In our tests it moved some heavy elements' by next to nothing, and Bi's in Bi₂Se₃ by over half.", "The gradients are those of the magnetic state, whose order, uneven filling of the orbitals or slight distortion can give a site a gradient or an asymmetry that the structure's symmetry forbids.", "The remaining notes are on the crystal's structure and ground state.", "The ground state's moments on neptunium are the spins alone, without the orbital moments that spin–orbit coupling brings. The real moments on neptunium, and their order, may be quite different, or they may vanish.", "r²SCAN+U can choose the wrong magnetic order, or give one to a crystal that really has none."], "caution": "The crystal's structure or ground state is in some doubt; see the notes after the results.", "values": {"sites": {"Np": {"isomer_shift_mm_per_s": -21, "quadrupole_coupling_mm_per_s": null}}}, "structure": {"cell": {"a": 10.349, "b": 17.962, "c": 8.93, "beta": 92.23}, "sites": [["Cs", "4a", 0, 0.0763, 0], ["Cs", "4a", 0.0388, 0.4227, 0.4742], ["Cs", "4a", 0.2682, 0.3472, 0.9853], ["Np", "4a", 0.2732, 0.1664, 0.558], ["Cl", "4a", 0.0636, 0.2399, 0.6307], ["Cl", "4a", 0.0969, 0.1055, 0.3853], ["Cl", "4a", 0.2562, 0.1678, 0.8688], ["Cl", "4a", 0.272, 0.4994, 0.2358], ["Cl", "4a", 0.28, 0.2818, 0.3861], ["Cl", "4a", 0.2951, 0.0306, 0.6512], ["Cl", "4a", 0.4351, 0.1138, 0.3698], ["Cl", "4a", 0.4836, 0.2253, 0.6662]], "relaxed_in": "r²SCAN+U (U = 1 eV on Np)", "starting_structure": "a calculated one from the Alexandria database"}, "ground_state": {"method": "r²SCAN+U", "program": "dft", "energy_above_hull_meV_per_atom": 107, "magnetic_order": "ferromagnetic", "kind_of_order_is_decided_in_this_method": false}, "notes_on_the_results": {"notes": ["At Np the calculation gives a quadrupole coupling eQVzz of +13.49 mm/s, from Vzz = +6.89 at 41° to its shortest bond (to Cl) and η = 0.80, with Vzz in 10²¹ V/m².", "No quadrupole coupling is given as a value, since the f shell may be partly filled, and this calculation can't be relied on for which of its orbitals are filled.", "No hyperfine field is given, since at Np it usually comes mostly from the 5f electrons' orbital moment, which needs spin–orbit coupling.", "The remaining notes are on the crystal's structure and ground state.", "The crystal's relaxation began in space group P6_3mc with 24 atoms in the primitive cell, and didn't keep that symmetry.", "The magnetic order is undecided, since the lowest states are too close to rank with confidence. The spins lie 7.3 Å or more apart and hardly couple, so they would be paramagnetic at all but the lowest temperatures.", "The electrons with a U may settle in several states, and this is the lowest that a search found in this cell. An order of f orbitals can distort a crystal far more here than it really does."]}, "run_times": {"this_property": ["r²SCAN single point, 2 runs (24 atoms, spin-polarised): 55 s (12 k-points) and 1.7 min (60 k-points) on 16 vCPUs.", "r²SCAN single point with electric field gradients (24 atoms, 60 k-points, spin-polarised, 800 eV cutoff): 13 min on 16 vCPUs (Intel Xeon).", "Together these used 4.1 vCPU-hours."]}}